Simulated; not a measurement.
{"formula": "In2AsP", "space_group": "I-42d", "property": "point defect", "of": {"defect": "P on In's site"}, "method": {"name": "HSE06 supercell at one k-point, with the atoms held where r²SCAN+rVV10 left them after a search in PBEsol, and corrected for its size", "program": "VASP 6.6.1, with our DFT code for the band gap and the permittivities, our DFT code for the step to the valence-band top, and pydefect 0.10.1 for the correction", "known_error": "This sort of defect wasn't checked systematically, but donors' levels deeper than 0.1 eV were 0.3 eV from measured ones on average, and anion vacancies' 0.5 eV. Any check of this hybrid's levels against measurement, here or in the notes, used r²SCAN's step from the supercell's highest filled level to the valence-band top. None was repeated with the hybrid's own step, which is used here. That step is calculated in our DFT code, and is taken to be the same in VASP."}, "notes": ["Charges from +2 to −2 were calculated, in a supercell of 48 atoms whose images lie 11.2 Å apart. There, at one mean-value k-point, away from Γ, VASP relaxed 17 defect structures with PBEsol, and then, with r²SCAN+rVV10, the best at each charge that the defect held. A relaxation stops, often at its first step in the second functional, once it is predicted to gain under 4 meV more in the first or 8 meV in the second, and that gain is counted. One that runs out of steps may have up to 50 meV left. The size correction (after Kumagai and Oba) uses a static permittivity of 13.9.", "Only the nearest neighbours are listed, so longer bonds may be left out."], "caution": "Some of these results are doubtful; see the notes after them.", "values": {"host_band_gap_eV": 0.91, "stable_charges": [2, 1, 0], "transition_levels": [{"charges": "+2/+1", "above_valence_band_eV": 0.74, "below_conduction_band_eV": 0.17}, {"charges": "+1/0", "above_valence_band_eV": 0.84, "below_conduction_band_eV": 0.06}]}, "structure": {"cell": {"a": 5.984, "c": 11.958}, "sites": [["In", "8d", 0.2606, 0.25, 0.125], ["As", "4a", 0, 0, 0], ["P", "4b", 0, 0, 0.5]], "relaxed_in": "r²SCAN+rVV10", "starting_structure": "a calculated one from the Alexandria database"}, "ground_state": {"method": "r²SCAN+rVV10", "program": "our DFT code", "energy_above_hull_meV_per_atom": 2, "magnetic_order": "none"}, "notes_on_the_results": {"notes": ["VASP then ran HSE06 on three of the defect's structures and on the perfect cell, with the atoms held. Those are the states that were stable in r²SCAN or might become so, and the hybrid hasn't tested any other charge. The valence-band top is the perfect cell's highest level, moved by HSE06's own step from its k-point to the true top, and the gap of 0.9 eV is HSE06's by our DFT code. The step from the perfect cell's highest filled level to the valence-band top is 0.19 eV, by two HSE06 runs in our DFT code on r²SCAN+rVV10's structures: the perfect supercell at its one k-point, and the crystal's own cell on a k-mesh. Having only one k-point shifts that level, usually downwards through the exact exchange, and counting the step from it cancels that error.", "As the Fermi level rises through the gap, the defect's charge goes from +2 to +1, then 0. (+2/+1) lies 0.74 eV above the valence-band top and 0.17 eV below the conduction-band bottom. (+1/0) lies 0.84 eV above the valence-band top and 0.06 eV below the conduction-band bottom. No negative state was found to be stable in the gap.", "Counting from the valence-band top, the study from r²SCAN+rVV10's energies, in the same gap, has (+2/+1) at 0.62 eV; (+1/0) at 0.78 eV.", "At a charge of +2, it has 2 P at 2.24 Å and 2 As at 2.39 Å, where In had 2 P at 2.55 Å and 2 As at 2.63 Å. At a charge of +1, with one unpaired electron and 56% of the atoms' spin on one As and two P, it has 2 P at 2.29 to 2.31 Å and 2 As at 2.42 to 2.49 Å, where In had 2 P at 2.55 Å and 2 As at 2.63 Å. At a charge of 0, it has 2 P at 2.24 Å and 1 As at 2.39 Å, where In had 2 P at 2.55 Å and 2 As at 2.63 Å, and lies 1.3 Å off the site.", "The charge +1 is stable by only 0.05 eV, which is within this method's error, so it may not be stable at all.", "The remaining notes are on the crystal's structure and ground state.", "At its size, the gap in r²SCAN+rVV10 is typically 20 to 40% too narrow, by our tests, and can be under half the real one."]}, "run_times": {"this_property": ["Our DFT code, r²SCAN single point, 2 runs (8 atoms): 8 s (75 k-points) and 11 s (200 k-points) on 4 vCPUs (AMD EPYC).", "Our DFT code, r²SCAN single point with band energies, 3 runs (8 atoms): from 8 s (147 k-points, bands at 3 k-points) to 22 s (147 k-points, bands at 70 k-points) on 4 vCPUs (AMD EPYC), summing to 42 s.", "Our DFT code, HSE06 single point (8 atoms, 75 k-points): 27 s on 16 vCPUs (AMD EPYC).", "Our DFT code, r²SCAN DFPT Γ-point phonons, permittivity and Born charges with their ground state (8 atoms, 200 k-points, further k-points of its own for the field's response): 44 s on 16 vCPUs (AMD EPYC).", "pydefect, finite-size charge corrections, 19 runs: 2 to 3 s each on 4 vCPUs, summing to 41 s.", "Our DFT code, HSE06 single point of the perfect supercell for the step to the valence-band top (48 atoms, 1 k-point): 12 s on 16 vCPUs (Intel Xeon).", "Our DFT code, HSE06 single point with band edges for the step to the valence-band top (8 atoms, 125 k-points): 11 s on 16 vCPUs (Intel Xeon).", "Its runs, timed or not, include those on the perfect crystal, and the semilocal search for the defect's structures."]}}